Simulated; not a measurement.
{"formula": "Nb2Co3Rh3", "space_group": "Pmmm", "property": "electric field gradients and quadrupole couplings", "method": {"name": "r²SCAN", "program": "dft", "known_error": "In our tests on 74 crystals, none a known magnet or with a U, 83 quadrupole couplings lay typically 10% from the measured ones, but small ones can be far off, and in four salts with nearly degenerate d orbitals Fe's Mössbauer splittings were mostly 1.6 to 3 times too large."}, "notes": ["The gradients are for atoms at rest. Vzz is the tensor's principal value of largest size. A coupling is the size of eQVzz/h, for the isotope's tabulated quadrupole moment Q (Stone, IAEA, INDC(NDS)-0833, 2021). A site's number counts its element's sites in the structure's order.", "The gradients are those of the magnetic state, whose order, uneven filling of the orbitals or slight distortion can give a site a gradient or an asymmetry that the structure's symmetry forbids. Where it makes a site's atoms differ, the largest is given. An NQR line leaves out the hyperfine field of that order, which would split it.", "The remaining notes are on the crystal's structure and ground state.", "r²SCAN puts the magnetic metals Cr, Fe and Co too low in energy beside many of their compounds, so one that has been made can seem unstable, most of all where that element is among its competing phases.", "r²SCAN can give a metal moments that are too large, or that the real one lacks, and can choose the wrong order."], "caution": "Some of these results are doubtful; see the notes after them.", "structure": {"cell": {"a": 3.716, "b": 3.772, "c": 7.681}, "sites": [["Nb", "2q", 0, 0, 0.2436], ["Co", "1b", 0.5, 0, 0], ["Co", "1e", 0, 0.5, 0], ["Co", "1g", 0, 0.5, 0.5], ["Rh", "1d", 0.5, 0, 0.5], ["Rh", "2t", 0.5, 0.5, 0.2421]], "relaxed_in": "r²SCAN", "starting_structure": "a calculated one from the Alexandria database"}, "values": {"sites": {"Nb": {"Vzz_1e21_V_per_m2": -0.31, "asymmetry": 0.91, "Vzz_axis": "along a", "isotope": "93Nb", "quadrupole_coupling_size_MHz": 2.43, "highest_NQR_line_MHz": 0.376}, "Co1": {"Vzz_1e21_V_per_m2": 3.9, "asymmetry": 0.9, "isotope": "59Co", "quadrupole_coupling_size_MHz": 39.6, "highest_NQR_line_MHz": 7.74}, "Co2": {"Vzz_1e21_V_per_m2": 4.15, "asymmetry": 0.71, "isotope": "59Co", "quadrupole_coupling_size_MHz": 42.2, "highest_NQR_line_MHz": 8.55}, "Co3": {"Vzz_1e21_V_per_m2": 3.51, "asymmetry": 0.95, "isotope": "59Co", "quadrupole_coupling_size_MHz": 35.6, "highest_NQR_line_MHz": 6.89}, "Rh1": {"Vzz_1e21_V_per_m2": -4.3, "asymmetry": 0.92}, "Rh2": {"Vzz_1e21_V_per_m2": -6.13, "asymmetry": 0.24}}}, "ground_state": {"method": "r²SCAN", "program": "dft", "energy_above_hull_meV_per_atom": 28, "magnetic_order": "ferromagnetic"}, "notes_on_the_results": {"notes": ["At Nb, a coarser mesh of k-points changes the gradient by 8%.", "By Löwdin's projections, Nb's d orbitals hold 4.27 electrons, and dxy + dx²−y² − (dxz + dyz)/2 − dz² is 0.00, with z along the axis of Vzz. These counts move charge from anions to cations, so they compare only between sites with like neighbours, and to about 0.03 electron. A positive imbalance makes Vzz more positive, but uneven p orbitals, which aren't counted, often outweigh it.", "At Co1, Co2, Co3, Rh1 and Rh2, a coarser mesh of k-points may change the gradient by up to a quarter, or by 0.04 × 10²¹ V/m² where it is small.", "Where the asymmetry is near 1, Vzz's sign and axis say little."]}, "run_times": {"this_property": ["r²SCAN single point with electric field gradients, 2 runs (8 atoms, spin-polarised): 87 s (1,716 k-points) and 3.0 min (3,584 k-points) on 16 vCPUs (AMD EPYC).", "r²SCAN single point (8 atoms, 800 k-points, spin-polarised): 63 s on 16 vCPUs (AMD EPYC).", "Together these used 88 vCPU-minutes."]}}